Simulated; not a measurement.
{"formula": "SrRhPt2Ga4", "space_group": "R-3m", "property": "relaxed structure and formation energy", "method": {"name": "r²SCAN", "program": "our DFT code", "known_error": "On alloys and other crystals with few anions or none in our tests, it missed measured formation enthalpies by 0.05 eV per atom and volumes by 1.5% on average. Its competing phases and elements may have used any of our builds. Put on one zero, their energies agreed within 0.13 meV per atom in nine of ten, but about one magnetic run in fifty ended in another state."}, "notes": ["A learned potential took the relaxation's first steps, and DFT finished it. No distortion of lower symmetry was looked for, except any that an order of spins or orbitals brings, so the crystal may be unstable against one.", "The values with spin–orbit coupling rest on a further run, with no atom moved. All the others leave it out. In our tests on six compounds, our DFT code and VASP differed by 0.01 eV per atom on average in the coupling's effect on the formation energy.", "The hull is built from a list of measured and predicted phases of these elements, in the same method. Most of those were relaxed by a learned potential and then loosely by DFT, which in a few left the potential's cell as it was.", "In our tests the cohesive energies of 22 transition metals missed by 0.4 eV per atom on average, and a compound carries its elements' errors in proportion.", "The states at the Fermi level are averaged over about 0.1 eV.", "A label such as Ga1 counts that element's sites, in the structure's order.", "The formation energy is relative to fcc Sr (ferromagnetic in r²SCAN, unlike the real metal; the moments lower that metal by about 8 meV per Sr atom), fcc Rh, fcc Pt and α-Ga.", "Our list of phases has no other structure of this formula, so none was compared."], "structure": {"cell": {"a": 4.247, "c": 28.158}, "sites": [["Sr", "3a", 0, 0, 0], ["Rh", "3b", 0, 0, 0.5], ["Pt", "6c", 0, 0, 0.2291], ["Ga", "6c", 0, 0, 0.1341], ["Ga", "6c", 0, 0, 0.4065]], "relaxed_in": "r²SCAN", "before_relaxation": {"source": "a calculated one from the Alexandria database", "space_group": "R-3m", "cell": {"a": 4.293, "c": 28.13}, "sites": [["Sr", "3a", 0, 0, 0], ["Rh", "3b", 0, 0, 0.5], ["Pt", "6c", 0, 0, 0.2313], ["Ga", "6c", 0, 0, 0.1338], ["Ga", "6c", 0, 0, 0.4053]]}}, "values": {"formation_energy_eV_per_atom": -0.718, "energy_above_hull_meV_per_atom": 100, "cohesive_energy_eV_per_atom": 4.46, "band_gap_eV": 0.0, "states_at_fermi_level_per_eV_per_atom": 0.48, "unenhanced_sommerfeld_coefficient_mJ_per_K2_per_mol_of_atoms": 1.13, "density_g_per_cm3": 9.73, "volume_Å3_per_atom": 18.33, "magnetic_order": "none", "formation_energy_with_spin_orbit_eV_per_atom": -0.702, "band_gap_with_spin_orbit_eV": 0.0, "states_at_fermi_level_with_spin_orbit_per_eV_per_atom": 0.49, "dimensions_of_bonding": 3, "is_polar": false, "nearest_neighbours_Å": {"Pt–Ga": 2.59, "Rh–Ga": 2.62, "Sr–Ga": 3.2}, "neighbours": {"Sr": "6 Ga at 3.20 Å [octahedron, angles 83 to 97°]", "Rh": "8 Ga (6 at 2.62 and 2 at 2.63 Å) and 6 Pt at 3.02 Å", "Pt": "7 Ga (3 at 2.59, 3 at 2.60 and 1 at 2.68 Å) and 3 Rh at 3.02 Å", "Ga1": "4 Pt (3 at 2.59 and 1 at 2.68 Å), 3 Rh at 2.62 Å and 6 Ga (3 at 2.99 and 3 at 3.06 Å)", "Ga2": "3 Pt at 2.60 Å, 1 Rh at 2.63 Å, 3 Ga at 2.99 Å and 3 Sr at 3.20 Å"}, "shortest_distances_of_other_pairs_Å": {"Sr–Pt": 3.82}, "lowest_mixture_of_other_formulas": [{"formula": "Sr2Pt3Ga5", "space_group": "Ibam", "share_of_atoms": 0.312, "formation_energy_eV_per_atom": -0.857, "structure_is_from": "Alexandria"}, {"formula": "SrPt3Ga5", "space_group": "Pnma", "share_of_atoms": 0.281, "formation_energy_eV_per_atom": -0.788, "structure_is_by_analogy": true}, {"formula": "RhGa", "space_group": "Pm-3m", "share_of_atoms": 0.25, "formation_energy_eV_per_atom": -0.727, "structure_is_from": "the Materials Project"}, {"formula": "SrPt2Ga2", "space_group": "P4/nmm", "share_of_atoms": 0.156, "formation_energy_eV_per_atom": -0.935, "structure_is_from": "Alexandria"}], "energy_above_that_mixture_meV_per_atom": 100}, "notes_on_the_results": {"notes": ["No lower state came from starting with parallel or opposed spins."]}, "run_times": {"relaxation_and_ground_state": ["The learned potential PET-MAD, first guess at the structure, which DFT may not use (8 atoms): 13 s on 4 vCPUs (AMD EPYC).", "Our DFT code, r²SCAN single point, 7 runs (8 atoms): from 4 s (81 k-points, spin-polarised) to 12 s (722 k-points) on 4 vCPUs (AMD EPYC), summing to 61 s.", "Our DFT code, r²SCAN single point, 3 runs (16 atoms, spin-polarised, light settings): from 15 s (169 k-points) to 56 s (196 k-points) on 16 vCPUs (Intel Xeon), summing to 1.9 min.", "Our DFT code, r²SCAN relaxation, 2 runs (8 atoms): 13 s (722 k-points, 4 steps) and 20 s (338 k-points, 5 steps) on 16 vCPUs (Intel Xeon).", "Our DFT code, r²SCAN single point with band energies (8 atoms, 392 k-points, bands at 180 k-points): 16 s on 16 vCPUs (Intel Xeon).", "Our DFT code, r²SCAN single point with density of states (8 atoms, 121 k-points, 968-point k-mesh for the density of states): 11 s on 4 vCPUs (AMD EPYC).", "Our DFT code, r²SCAN+SOC single point with density of states (8 atoms, 121 k-points, 968-point k-mesh for the density of states): 27 s on 16 vCPUs (Intel Xeon).", "Together these used 56 vCPU-minutes."]}}